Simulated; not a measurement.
{"formula": "MgS", "space_group": "F-43m", "property": "the gap's shift by zero-point motion and by warming, and its slope", "method": {"name": "the gap with temperature, starting from the crystal as relaxed in r²SCAN", "program": "VASP 6.6.1; our DFT code; the learned potential PET-OMAD; the learned potential PET-MAD", "settings": {"functional": "r2SCAN"}, "run_in": "r²SCAN", "by_quantity": ["band gap: r²SCAN's gap plus its shift to 300 K, by r²SCAN's harmonic phonons, and in part a learned potential's expansion of a structure that it relaxed and DFT didn't", "slope of the gap with temperature, zero-point shift of the gap: r²SCAN's harmonic phonons, and in part a learned potential's expansion of a structure that it relaxed and DFT didn't"], "in_general": "Second-order perturbation theory (Allen, Heine and Cardona, non-adiabatic) shifts the ground state's band edges by PBEsol's or r²SCAN's harmonic phonons, corrected for long polar waves. Thermal expansion comes from a learned potential, which relaxes the crystal itself, and its effect from the ground state's method. Anharmonicity, spin–orbit coupling and excitons are omitted. PBE's zero-point shifts mostly lie within 25% of measured ones (Miglio and others, 2020), and slopes are usually too gentle. A run that names no functional takes r²SCAN where the tool allows that for the crystal, and otherwise PBEsol. In our tests on 15 crystals, r²SCAN's zero-point shifts were 40% over measured ones at the median. PBEsol's shifts are ABINIT's or Quantum ESPRESSO 7.5's, with our own pseudopotentials. r²SCAN's are VASP's, from displaced supercells. Our scripts join the sums and work out α, the expansion, supercells' force constants and, outside ABINIT, the longest waves."}, "caution": "Some of these results are doubtful; see the notes after them.", "structure": {"cell": {"a": 5.663}, "sites": [["Mg", "4a", 0, 0, 0], ["S", "4c", 0.25, 0.25, 0.25]], "relaxed_in": "r²SCAN", "starting_structure": "a calculated one from the Open Quantum Materials Database"}, "values": {"zero-point_shift_of_the_gap_with_r²SCAN's_phonons_in_meV": -281, "shift_of_the_gap_at_300_K_from_the_static_crystal's_with_r²SCAN's_phonons_in_meV": -485, "change_of_the_gap_with_temperature_near_300_K_with_r²SCAN's_phonons_in_meV/K": -1.07, "change_of_the_gap_with_temperature_near_300_K_at_a_fixed_lattice_with_r²SCAN's_phonons_in_meV/K": -0.989, "zero-point_shift_of_the_gap_at_a_fixed_lattice_with_r²SCAN's_phonons_in_meV": -246, "shift_of_the_gap_at_300_K_at_a_fixed_lattice_with_r²SCAN's_phonons_in_meV": -443, "band_gap_at_300_K_with_r²SCAN's_phonons_in_eV": 3.65, "Fröhlich_coupling_α_of_the_more_strongly_coupled_carrier_with_r²SCAN's_phonons": 2.2}, "notes_on_the_results": {"notes": ["The gap with temperature, by the non-adiabatic theory of Allen, Heine and Cardona in VASP, with r²SCAN's electrons and harmonic phonons in the ground state's own cell. Between the ground state's band edges this calculation has a gap of 4.13 eV.", "At a fixed lattice, zero-point motion moves the valence edge (at Γ) by +156 meV and the conduction edge (at Γ) by −91, and so the gap by −246. At 300 K these are +267, −176 and −443 meV.", "For comparison, the long-range field of polar phonons alone would bind a hole by 121 meV (α = 2.2, with ⟨√m⟩² = 1.8 electron masses), and an electron by 47 meV (α = 0.87, with ⟨√m⟩² = 0.28 electron masses). That is Fröhlich's αħω, with ε∞ = 3.8, ε₀ = 6.2 and a mean polar phonon of 54 meV. The Born charges and ε∞ are by perturbation theory in our DFT code, with r²SCAN.", "The phonons' mean energy is 31 meV. The atoms' root mean square displacements along one axis at 0 and 300 K are, in pm: Mg 6.0 and 11.5; S 5.5 and 10.9.", "The thermal expansion is by the quasi-harmonic approximation to first order, in the learned potential PET-OMAD, on a structure that the potential relaxed and DFT didn't. Put on the ground state's own cell, it changes the volume by +0.65% at 0 K and +0.80% at 300 K. In r²SCAN that moves the gap by −34 and −42 meV, with a slope of −0.082 meV/K near 300 K. A second learned potential, PET-MAD, gives its own expansion, likewise of a structure that it relaxed, by which the gap in r²SCAN moves by −32 and −41 meV, with a slope of −0.082 meV/K. Such potentials' expansions are typically 10 to 20% off measurement.", "In all, the gap lies −281 meV from the static crystal's at 0 K, and −485 meV at 300 K. Near 300 K it changes by −1.070 meV/K: −0.989 by vibrations and −0.082 by expansion. With r²SCAN's static gap of 4.14 eV, that leaves 3.65 eV at 300 K.", "The phonons were calculated in one supercell, of 54 atoms and with one wave vector for its electrons, and interpolated to a mesh of 28×28×28, with a correction for longer polar waves. Halving that mesh moves the shifts at 0 and 300 K by 10 and 9 meV, and the slope by 0.09 meV/K. The sum's broadening, of 20 meV, makes the polar phonons' part of the slope a tenth or two too steep. The interpolation has the atoms' dipoles but not their quadrupoles, which overstates the piezoelectric coupling to sound, and can steepen the gap's fall by a few hundredths of a meV/K."], "on_the_method": {"caveats": ["A second learned potential, PET-MAD, gives its own expansion, likewise of a structure that it relaxed, by which the gap in r²SCAN moves by −32 and −41 meV, with a slope of −0.082 meV/K. Such potentials' expansions are typically 10 to 20% off measurement."]}}, "run_times": {"this_calculation": ["Our DFT code, r²SCAN single point, 8 runs (2 atoms): from 3 s to 5 s (both of those: 9×9×9 k-mesh) on 4 vCPUs, summing to 34 s.", "Our DFT code, r²SCAN DFPT permittivity and Born charges with their ground state (2 atoms, 6×6×6 k-mesh, further k-points of its own for the field's response): 6 s on 4 vCPUs (Intel Xeon Platinum 8488C).", "The learned potential PET-OMAD, relaxation, and quasi-harmonic phonons in supercells (2-atom unit cell): 32 s on 4 vCPUs (AMD EPYC).", "Our DFT code, r²SCAN single point with band energies, 7 runs (2 atoms, 6×6×6 k-mesh, bands at 32 k-points): 3 to 4 s each on 4 vCPUs, summing to 27 s.", "The learned potential PET-MAD, relaxation, and quasi-harmonic phonons in supercells (2-atom unit cell): 29 s on 4 vCPUs (AMD EPYC)."]}}